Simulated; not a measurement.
{"formula": "WOCl4", "space_group": "I4", "property": "relaxed structure and ground state", "method": {"name": "r²SCAN", "program": "ABINIT 10.8.3", "in_general": "The crystal is relaxed with density functional theory in ABINIT, a plane-wave PAW code, using r²SCAN, a meta-GGA functional, with spin. DFT starts from a learned potential's guess (PET-MAD or PET-OMat) where that lies near the starting structure, and from the starting structure too where the guess goes far. A few collinear magnetic orders are tried wherever a moment survives, and the relaxation keeps the starting symmetry unless such an order lowers it. All this is at 0 K, for perfectly ordered crystals, without zero-point energy, spin–orbit coupling, a Hubbard U or long-range dispersion forces. ABINIT's PAW files are the JTH set, which was made with PBE.", "caveats": ["With this program's PAW files, the formation energies of some oxides, nitrides and fluorides lay 0.04 to 0.07 eV per atom from another program's in tests."]}, "structure": {"cell": {"a": 8.829, "c": 3.932}, "sites": [["W", "2a", 0, 0, 0], ["O", "2a", 0, 0, 0.4401], ["Cl", "8c", 0.0667, 0.751, 0.924]], "relaxed_in": "r²SCAN", "starting_structure": "a measured one from the Crystallography Open Database", "before_relaxation": {"space_group": "I4", "cell": {"a": 8.48, "c": 3.995}, "sites": [["W", "2a", 0, 0, 0], ["O", "2a", 0, 0, 0.455], ["Cl", "8c", 0.0669, 0.7416, 0.9211]]}}, "values": {"volume_Å3_per_atom": 25.55, "density_g_per_cm3": 3.7, "formation_energy_eV_per_atom": -1.377, "band_gap_eV": 2.13, "least_direct_gap_eV": 2.33, "magnetic_order": "none"}, "measured": ["Measured at an unlisted temperature: a = 8.480 Å and c = 3.995 Å (Hess and Hartung, Zeitschrift für anorganische und allgemeine Chemie 344, 157, 1966; COD 1537407). The relaxed volume is 6.7% larger. In the measured cell, the relaxed fractional coordinates put every atom within 0.09 Å of its measured place."], "notes_on_the_results": {"notes": ["Relaxed WOCl₄: space group I4, 6 atoms in the primitive cell, 25.55 Å³ per atom, 3.70 g/cm³", "Neighbours: W has 2 O at 1.73 and 2.20 Å and 4 Cl at 2.30 Å [WO₂Cl₄ octahedron, uneven bonds, angles 83 to 97°]. O has 2 W at 1.73 and 2.20 Å (180° apart). Cl has 1 W at 2.30 Å. The shortest W–W distance is 3.93 Å.", "The strongest bonds, judged by their lengths, form chains, and the shortest contact between those is Cl–Cl at 3.79 Å.", "Formation energy: −1.377 eV per atom, from bcc W (space group Im-3m), O₂ molecules and Cl₂ molecules.", "Magnetism: no moments survive from a start with parallel spins.", "Band gap (r²SCAN): 2.13 eV, indirect, from a point near k = (0.93, 0, 0.22) to Γ. The least direct gap is 2.33 eV, at a point near k = (0.08, 0.24, 0.04). Here k is in the reciprocal axes of the conventional cell."]}, "run_times": {"this_calculation": ["ABINIT, r²SCAN single point (6 atoms, 45 k-points, spin-polarised, light settings): 71 s on 16 vCPUs (Intel Xeon).", "The learned potential PET-OMat, finite-difference Hessian to precondition DFT's relaxation, 2 runs (6 atoms): 11 to 13 s each on 4 vCPUs (AMD EPYC).", "ABINIT, r²SCAN relaxation, 2 runs (6 atoms): 9.2 min (45 k-points, 9 steps) and 11 min (160 k-points, 5 steps) on 16 vCPUs.", "ABINIT, r²SCAN single point with band energies (6 atoms, 81 k-points, bands at 118 k-points): 3.1 min on 16 vCPUs (AMD EPYC).", "Together these used 6.6 vCPU-hours."]}}